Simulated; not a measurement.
{"formula": "Ag2SnF6", "space_group": "P2_1/c", "property": "orbital make-up of the electronic states", "method": {"name": "r²SCAN, with Löwdin's projections of the states", "program": "our DFT code", "known_error": "In our tests on 61 crystals, our DFT code and VASP agreed within 0.05 eV on a centre and 1 point on a share nine times in ten, but another choice of orbitals often changes a share by 10 to 60% of itself, and typically moves a centre by 0.1 eV, or by 0.3 for an early metal's d and 0.7 for a metal's p."}, "notes": ["Our DFT code projects the states on free atoms' orbitals, made orthogonal by Löwdin's method, and our own script averages over energy, so counts and shares are approximate.", "A shell's centre is the mean energy of the middle 80% of its filled states, over all its element's atoms, and its marks are the means around their 10% and 90% points. Its count includes its share of the bonds, so a formally empty shell has one too.", "What a shell has below the lowest energy that is counted, as in the 2s bands of N, O and F, is left out, so its count can be short.", "Energies are from the valence-band top, and states are counted down to −12 eV, or −17 for Sn 5s. A shell may have gaps between its marks, so its centre is a mean and needn't be a level. Weight in a distant band can pull a mark far out, and the centre too.", "The shares of the highest filled and the lowest empty state are means over any states that are degenerate with them. Those within 0.3 eV can differ, since a flatter band nearby can outweigh that state.", "These states are calculated without spin–orbit coupling, which would split Sn 5p.", "The remaining notes are on the crystal's structure and ground state.", "r²SCAN puts Cu's and Ag's filled d levels too high, so such a compound's gap is typically 1 to 2 eV too narrow, and can close."], "caution": "Some of these results are doubtful; see the notes after them.", "structure": {"cell": {"a": 5.935, "b": 5.987, "c": 9.616, "beta": 119.24}, "sites": [["Ag", "4e", 0.3228, 0.0716, 0.7737], ["Sn", "2a", 0, 0, 0], ["F", "4e", 0.0395, 0.0977, 0.2067], ["F", "4e", 0.2439, 0.7502, 0.1053], ["F", "4e", 0.3043, 0.1836, 0.0414]], "relaxed_in": "r²SCAN", "starting_structure": "a calculated one from the Open Quantum Materials Database"}, "values": {"filled_shells": {"Ag 4d": {"electrons_per_atom": 10.0, "centre_eV": -0.65, "lower_mark_eV": -2.0, "upper_mark_eV": -0.2}, "Sn 5s": {"electrons_per_atom": 0.5, "centre_eV": -7.72, "lower_mark_eV": -7.8, "upper_mark_eV": -7.6}, "Sn 5p": {"electrons_per_atom": 0.7, "centre_eV": -5.48, "lower_mark_eV": -5.7, "upper_mark_eV": -3.7}, "F 2p": {"electrons_per_atom": 5.6, "centre_eV": -4.07, "lower_mark_eV": -5.8, "upper_mark_eV": -2.9}}, "shares_within_0.3_eV_of_the_valence_band_top_percent": {"Ag 4d": 84, "F 2p": 15, "the rest": 1}, "shares_within_0.3_eV_of_the_conduction_band_bottom_percent": {"Sn 5s": 16, "F 2p": 8, "Sn 5p": 1, "the rest": 75}, "shares_of_the_highest_filled_state_percent": {"Ag 4d": 80, "F 2p": 20, "the rest": 1}, "shares_of_the_lowest_empty_state_percent": {"Sn 5s": 16, "F 2p": 6, "the rest": 78}}, "ground_state": {"method": "r²SCAN", "program": "our DFT code", "energy_above_hull_meV_per_atom": 23, "magnetic_order": "none"}, "notes_on_the_results": {"notes": ["The rest of the states lies in shells that aren't named, such as most elements' outer s, or in no orbital, as between the atoms. At the conduction-band bottom it is so large that the named shells are a poor description. Most metals' empty p shells aren't projected on, so their neighbours' counts and shares take in part of that weight.", "The remaining notes are on the crystal's structure and ground state.", "The crystal's relaxation moved far from the starting structure.", "The crystal lies 23 meV per atom above another structure of this formula, one from our own calculations in space group C2/m."]}, "run_times": {"this_property": ["Our DFT code, r²SCAN single point with density of states (18 atoms, 75 k-points, 700-point k-mesh for the density of states): 38 s on 16 vCPUs (AMD EPYC)."]}}